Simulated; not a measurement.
{"formula": "Gd2Ti2O7", "space_group": "Fd-3m", "property": "vacancy", "of": {"defect": "Ti vacancy", "charge": 0}, "method": {"name": "r²SCAN supercell, relaxed in a fixed cell", "program": "dft", "known_error": "In 25 pure metals the vacancy's energy was 0.3 eV from the measured one on average and up to 1.1 eV off, and five vacancies other than O's in compounds with a gap were 0.2 to 1.1 eV too low; no alloy or metallic compound was checked, and of magnetic compounds only two oxides, whose O vacancies were 0.3 and 0.9 eV too high."}, "notes": ["Only the neutral defect was calculated, though in a crystal with a gap a charged one may cost less.", "The remaining notes are on the crystal's structure and ground state.", "In a wide-gap oxide of Ti, V, Nb, Ta, Mo or W, the gap in r²SCAN is typically 0 to 15% below the measured edge of absorption, by our tests.", "r²SCAN can choose the wrong magnetic order, or give one to a crystal that really has none."], "caution": "The crystal's structure or ground state is in some doubt; see the notes after the results.", "values": {"formation_energy_with_its_atom_put_in_its_element_eV": null, "element_as": null, "change_of_net_moment_muB": null}, "structure": {"origin_choice": 2, "cell": {"a": 10.178}, "sites": [["Gd", "16c", 0, 0, 0], ["Ti", "16d", 0.5, 0.5, 0.5], ["O", "8a", 0.125, 0.125, 0.125], ["O", "48f", 0.4225, 0.125, 0.125]], "relaxed_in": "r²SCAN", "starting_structure": "a calculated one from the Materials Project"}, "ground_state": {"method": "r²SCAN", "program": "dft", "energy_above_hull_meV_per_atom": 0, "magnetic_order": "antiferromagnetic"}, "notes_on_the_results": {"notes": ["Its energy isn't settled. One Gd lies 8.8 Å away, about as far as the supercell reaches, yet its bond to one O, which is 6.3 Å from the defect, goes from 2.52 to 2.93 Å. So the distortion may be that of the defect and its copies together, and a lone one's may differ. In a supercell of 88 atoms that repeats every 10.2 Å, the calculation gave 13.66 eV for the vacancy, against ω-Ti (space group P6/mmm, lower in r²SCAN than its usual form). The cell's net moment changed by 2.00 μB. A lone vacancy's energy in this crystal may be very different, so nothing here counts as a value. A learned potential (PET-OMat) gave DFT its first guess. Five further starting structures for DFT had a new bond or two between the vacancy's anions. Those gave no clearly lower form.", "The remaining notes are on the crystal's structure and ground state.", "Learned potentials relaxed some other structures of this formula and put them higher, and DFT didn't calculate them, so one may still be lower."]}, "run_times": {"this_property": ["The learned potential PET-OMat, relaxations of a supercell with a vacancy (87 atoms, 1 defect position): 83 s on 16 vCPUs (Intel Xeon).", "r²SCAN relaxation in a fixed cell, 8 runs (2×2×2 k-mesh, spin-polarised): from 2.6 min (87 atoms, 10 steps) to 6.4 min (87 atoms, 9 steps) on 16 vCPUs (AMD EPYC), summing to 35 min.", "r²SCAN single point, 2 runs (22 atoms, spin-polarised): 20 s (32 k-points) and 56 s (108 k-points) on 4 vCPUs (Intel Xeon).", "r²SCAN single point, 4 runs (spin-polarised): from 72 s (87 atoms, 2×2×2 k-mesh) to 4.6 min (87 atoms, 3×3×3 k-mesh) on 16 vCPUs (AMD EPYC), summing to 13 min.", "Together these used 13 vCPU-hours.", "Its runs, timed or not, include those on the perfect crystal, but not any shared ones behind its element's energy."]}}